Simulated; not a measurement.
{"formula": "C6H6N4O2", "space_group": "P-1", "property": "orbital make-up of the electronic states", "method": {"name": "r²SCAN+rVV10, with Löwdin's projections of the states", "program": "our DFT code", "known_error": "In our tests on 61 crystals, our DFT code and VASP agreed within 0.05 eV on a centre and 1 point on a share nine times in ten, but another choice of orbitals often changes a share by 10 to 60% of itself, and typically moves a centre by 0.1 eV, or by 0.3 for an early metal's d and 0.7 for a metal's p."}, "notes": ["Our DFT code projects the states on free atoms' orbitals, made orthogonal by Löwdin's method, and our own script averages over energy, so counts and shares are approximate.", "A shell's centre is the mean energy of the middle 80% of its filled states, over all its element's atoms, and its marks are the means around their 10% and 90% points. Its count includes its share of the bonds, so a formally empty shell has one too.", "Energies are from the valence-band top, and states are counted down to −12 eV. A shell may have gaps between its marks, so its centre is a mean and needn't be a level. Weight in a distant band can pull a mark far out, and the centre too.", "The shares of the highest filled and the lowest empty state are means over any states that are degenerate with them. Those within 0.3 eV can differ, since a flatter band nearby can outweigh that state.", "The rest of the states lies in shells that aren't named, such as most elements' outer s, or in no orbital, as between the atoms.", "The remaining notes are on the crystal's structure and ground state.", "In a crystal of molecules, the gap in r²SCAN+rVV10 was typically 35 to 45% narrower than by G₀W₀ in our tests."], "caution": "Some of these results are doubtful; see the notes after them.", "structure": {"cell": {"a": 4.983, "b": 7.008, "c": 9.858, "alpha": 71.62, "beta": 80.42, "gamma": 80.26}, "sites": [["C", "2i", 0.0041, 0.3152, 0.2079], ["C", "2i", 0.0366, 0.062, 0.7492], ["C", "2i", 0.0824, 0.0907, 0.2738], ["C", "2i", 0.1913, 0.7014, 0.4253], ["C", "2i", 0.2245, 0.0226, 0.8618], ["C", "2i", 0.3216, 0.8516, 0.4426], ["H", "2i", 0.1755, 0.5698, 0.0892], ["H", "2i", 0.2279, 0.5451, 0.4912], ["H", "2i", 0.2809, 0.3236, 0.7986], ["H", "2i", 0.4069, 0.3505, 0.1353], ["H", "2i", 0.4683, 0.8163, 0.5198], ["H", "2i", 0.4671, 0.1651, 0.9359], ["O", "2i", 0.2345, 0.6087, 0.7684], ["O", "2i", 0.2684, 0.8504, 0.9483], ["N", "2i", 0.0174, 0.7446, 0.3287], ["N", "2i", 0.2098, 0.4174, 0.1329], ["N", "2i", 0.2658, 0.045, 0.3678], ["N", "2i", 0.3373, 0.1806, 0.8618]], "relaxed_in": "r²SCAN+rVV10", "starting_structure": "a measured one from the Crystallography Open Database"}, "values": {"filled_shells": {"C 2p": {"electrons_per_atom": 2.3, "centre_eV": -5.66, "lower_mark_eV": -10.1, "upper_mark_eV": -1.3}, "H 1s": {"electrons_per_atom": 0.5, "centre_eV": -6.92, "lower_mark_eV": -10.0, "upper_mark_eV": -3.7}, "O 2p": {"electrons_per_atom": 4.7, "centre_eV": -2.9, "lower_mark_eV": -6.7, "upper_mark_eV": -0.5}, "N 2p": {"electrons_per_atom": 3.7, "centre_eV": -4.48, "lower_mark_eV": -9.0, "upper_mark_eV": -0.7}}, "shares_within_0.3_eV_of_the_valence_band_top_percent": {"N 2p": 42, "O 2p": 26, "C 2p": 18, "H 1s": 2, "the rest": 12}, "shares_within_0.3_eV_of_the_conduction_band_bottom_percent": {"N 2p": 45, "C 2p": 44, "O 2p": 6, "the rest": 4}, "shares_of_the_highest_filled_state_percent": {"N 2p": 43, "O 2p": 23, "C 2p": 19, "H 1s": 2, "the rest": 12}, "shares_of_the_lowest_empty_state_percent": {"C 2p": 46, "N 2p": 44, "O 2p": 6, "the rest": 4}}, "ground_state": {"method": "r²SCAN+rVV10", "program": "our DFT code", "energy_above_hull_meV_per_atom": 176, "magnetic_order": "none"}, "notes_on_the_results": {"notes": ["What a shell has below the lowest energy that is counted, as in the 2s bands of N, O and F, is left out, so its count can be short. That limit may run through a band here, so the marks and centres of C 2p may depend on it."]}, "run_times": {"this_property": ["Our DFT code, r²SCAN+rVV10 single point with density of states (36 atoms, 60 k-points, 648-point k-mesh for the density of states): 61 s on 16 vCPUs (AMD EPYC)."]}}